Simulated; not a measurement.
{"formula": "SrMg4In8", "space_group": "I4/mmm", "property": "electric field gradients and quadrupole couplings", "method": {"name": "r²SCAN", "program": "dft", "known_error": "In our tests on 74 crystals, 83 quadrupole couplings of various elements lay typically 10% from the measured ones, and within 25% four times in five, though small ones can be far off."}, "notes": ["The gradients are for atoms at rest. Vzz is the tensor's principal value of largest size. A coupling is the size of eQVzz/h, for the isotope's tabulated quadrupole moment Q (Stone, IAEA, INDC(NDS)-0833, 2021). A site's number counts its element's sites in the structure's order.", "Spin–orbit coupling is left out, which can move the gradients at and beside In. In our tests it moved some heavy elements' by next to nothing, and Bi's in Bi₂Se₃ by over half."], "caution": "Some of these results are doubtful; see the notes after them.", "values": {"sites": {"Sr": {"Vzz_1e21_V_per_m2": 1.45, "asymmetry": 0.0, "isotope": "87Sr", "quadrupole_coupling_size_MHz": 10.7, "highest_NQR_line_MHz": 1.78}, "Mg": {"Vzz_1e21_V_per_m2": -0.27, "asymmetry": 0.52, "isotope": "25Mg", "quadrupole_coupling_size_MHz": 1.32, "highest_NQR_line_MHz": 0.377}, "In1": {"Vzz_1e21_V_per_m2": 8.86, "asymmetry": 0.5, "Vzz_axis": "along c", "isotope": "115In", "quadrupole_coupling_size_MHz": 165, "highest_NQR_line_MHz": 27.0}, "In2": {"Vzz_1e21_V_per_m2": 8.05, "asymmetry": 0.33, "Vzz_axis": "at right angles to c", "isotope": "115In", "quadrupole_coupling_size_MHz": 150, "highest_NQR_line_MHz": 24.8}}}, "structure": {"cell": {"a": 10.243, "c": 6.253}, "sites": [["Sr", "2a", 0, 0, 0], ["Mg", "8f", 0.25, 0.25, 0.25], ["In", "8i", 0.3465, 0, 0], ["In", "8j", 0.2796, 0.5, 0]], "relaxed_in": "r²SCAN", "starting_structure": "a calculated one from the Alexandria database"}, "ground_state": {"method": "r²SCAN", "program": "dft", "energy_above_hull_meV_per_atom": 26, "magnetic_order": "none"}, "notes_on_the_results": {"notes": ["At In2, a coarser mesh of k-points changes the gradient by 6%.", "By Löwdin's projections, In1's p orbital along the axis of Vzz holds 0.61 electrons, and the two across it 0.82 each on average; In2's p orbital along the axis of Vzz holds 0.63 electrons, and the two across it 0.87 each on average. These counts move charge from anions to cations, so they compare only between sites with like neighbours, and to about 0.03 electron. In our tests such counts followed large changes of a gradient, but not always those of about 10%.", "At Sr and Mg, a coarser mesh of k-points may change the gradient by up to a quarter, or by 0.04 × 10²¹ V/m² where it is small."]}, "run_times": {"this_property": ["r²SCAN single point with electric field gradients (13 atoms, 640 k-points): 10 s on 16 vCPUs (AMD EPYC).", "r²SCAN single point with electric field gradients (13 atoms, 256 k-points): 22 s on 4 vCPUs (AMD EPYC).", "r²SCAN single point (13 atoms, 256 k-points): 28 s on 4 vCPUs (AMD EPYC).", "Together these used 6.0 vCPU-minutes."]}}